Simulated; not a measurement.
{"formula": "FeRu2(CO)6Cl6·2H2O", "space_group": "P2_1/c", "property": "magnetic ground state among collinear orders", "method": {"name": "r²SCAN+U+rVV10 (U = 2.5 eV on Fe)", "program": "dft", "known_error": "On oxides and halides with a U in our tests, it told rightly whether a magnet has a net moment or is an antiferromagnet in 158 of 184, missed measured ordered moments by 0.3 μB on average, and gave an order to 10 of 11 that really have none. Its competing phases and elements may have used any of our builds. Put on one zero, their energies agreed within 0.13 meV per atom in nine of ten, but about one magnetic run in fifty ended in another state."}, "notes": ["The moments are spins alone, and a site's is that within a sphere whose radius is about 0.4 of its atom's shortest bond.", "In our tests on oxides, the gap in r²SCAN with a U missed measured ones by 0.5 eV on average, and was about as often too wide as too narrow."], "caution": "Some of these results are doubtful; see the notes after them.", "values": {"magnetic_order": "ferromagnetic", "kind_of_order_is_decided_in_this_method": false, "net_moment_μB_per_formula_unit": 4.0, "magnetisation_T": 0.1, "site_moments_μB": {"Fe": 3.46}, "list_of_orders": [{"order": "spins opposed in all of the Fe–Fe pairs at 6.96 Å, all at 8.42 Å and none at 9.30 Å", "energy_meV_per_magnetic_atom": -0.1}, {"order": "spins opposed in all of the Fe–Fe pairs at 6.96 Å, all at 8.42 Å and all at 9.30 Å", "energy_meV_per_magnetic_atom": -0.1}, {"order": "spins opposed in all of the Fe–Fe pairs at 6.96 Å, all at 8.42 Å and half at 9.30 Å", "energy_meV_per_magnetic_atom": -0.1}, {"order": "spins opposed in none of the Fe–Fe pairs at 6.96 Å, all at 8.42 Å and half at 9.30 Å", "energy_meV_per_magnetic_atom": -0.1}, {"order": "parallel spins", "energy_meV_per_magnetic_atom": 0}]}, "structure": {"cell": {"a": 6.962, "b": 15.502, "c": 10.275, "beta": 125.55}, "sites": [["Fe", "2a", 0, 0, 0], ["Ru", "4e", 0.402, 0.1564, 0.2985], ["H", "4e", 0.2559, 0.5329, 0.379], ["H", "4e", 0.318, 0.0591, 0.9611], ["C", "4e", 0.2444, 0.1525, 0.3978], ["C", "4e", 0.299, 0.6514, 0.0026], ["C", "4e", 0.4099, 0.2221, 0.7989], ["O", "4e", 0.1203, 0.6489, 0.8824], ["O", "4e", 0.1459, 0.1473, 0.4549], ["O", "4e", 0.1948, 0.0154, 0.9055], ["O", "4e", 0.4113, 0.1489, 0.7964], ["Cl", "4e", 0.0171, 0.1578, 0.0372], ["Cl", "4e", 0.3735, 0.0004, 0.2797], ["Cl", "4e", 0.4162, 0.6536, 0.3451]], "relaxed_in": "r²SCAN+U+rVV10 (U = 2.5 eV on Fe)", "starting_structure": "a measured one from the Crystallography Open Database"}, "ground_state": {"method": "r²SCAN+U+rVV10", "program": "dft", "energy_above_hull_meV_per_atom": 34}, "notes_on_the_results": {"notes": ["By their coarse meshes of k-points, the list's energies can be several meV off.", "The lowest orders that were compared lie within 1 meV per magnetic atom of each other, so in this method the crystal would order only below about 10 K, if at all, unless other pairs of spins couple more strongly.", "The magnetic order is undecided, since the lowest states are too close to rank with confidence. One of them has opposed spins and no net moment, and the values are for another.", "This is the lowest state found from nine collinear starts. The list's distances and energies, per Fe, are from rougher runs with fewer k-points, on the structure relaxed from parallel spins. The differences below zero are too small for those runs to tell, and the lowest had no final run. The list leaves out further states, from 0.0 up.", "The electrons with a U may settle in several states, and this is the lowest that a search found in this cell."]}}